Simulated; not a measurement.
{"step": "SiH3I* → SiH2I* + H*", "face": "Mo₅Si₃(110)", "about": "Part of a network of reactions for the thermal atomic layer deposition of Mo5Si3 on itself. The slab was cut from the crystal at rev-vdW-DF2's lattice (a = 9.661, c = 4.905 Å), and is 6.8 Å thick, with its lowest 39% of atoms held and Si outermost. In rev-vdW-DF2 it had the lowest surface energy of 18 endings of 3 low-index faces that aren't polar, each in its smallest cell, at chemical potentials midway between those of the film's equilibria with its two neighbouring solids. In rev-vdW-DF2's tests of this slab with Cl, CO and an adatom, a finer k-mesh than the energies' moved an energy of adsorption by up to 0.01 eV (0.7%), a wider cell (where the site was the same) by 0.010 eV (0.5%), and more held layers by 0.11 eV (5.8%), where the percentages are of those energies' mean size.", "method": "Plane-wave PAW DFT in our DFT code. rev-vdW-DF2 made the structures and vibrations, from starts that learned potentials proposed, and r²SCAN+rVV10, optB88-vdW and RPBE are single points on those structures. optB88-vdW is close kin to rev-vdW-DF2, so their agreement shows little, and RPBE has no dispersion, so it binds large fragments too weakly. A star marks what is adsorbed. Each fragment is alone in its cell on a clean face, where a film that grows is crowded and rough. Energies are electronic, with no zero-point energy unless they say so. The slab is Mo30Si24, with its lowest 21 atoms held, in a cell of 1.01 nm² by 22.5 Å, with a dipole correction. Its k-mesh is 2×2 shifted for structures and 3×3 for energies, which are extrapolated from a Gaussian smearing of 0.2 eV. Each energy had a search for lower electronic states. rev-vdW-DF2's also tested for a magnet, and the other methods have spin only where it found one. Wavenumbers are with the slab held still, so by the reduced mass the stretch of a bond to one of its atoms is too low, by up to about half where that atom is much the lighter. Reactants and products are each at their lowest found, and apart, from runs that aren't among those timed here. For a metal complex that any cycle doses, a whole silane, H2, O2, O3 and N2O, that is only among the forms in which it lands from the gas. Free molecules and solids were relaxed in rev-vdW-DF2 too, in cells and meshes of their own, and each method has one cutoff for them and the slab. Atoms count as bonded within 1.22 times the sum of their covalent radii plus 0.1 Å, and hollows of different stacking aren't told apart.", "search": "The learned potential PET-MAD began 18 scans and 40 guesses with the bonds half made, and refined the lowest, which it also tried at 24 other places. Another learned potential climbed from 32 copies of the lowest tops. DFT tried 1 of the lowest paths, and a lower one may exist. Moves between sites and conformers are taken to be faster than the step. One calculator jumped between all these structures, which is the likely cause of any warning on its trajectory's energy.", "known_errors": ["Against 15 barriers of small molecules on Ru, Rh, Ir and NiAl, derived from measurements (three are those of functionals that match molecular beams, one of them RPBE), the mean absolute error was 0.41 eV (46% of the mean size) in rev-vdW-DF2, 0.50 (55%) in r²SCAN+rVV10, 0.35 (39%) in optB88-vdW and 0.16 (18%) in RPBE. On average rev-vdW-DF2 put the 7 from the gas 0.56 eV (77%) too low, the 5 splittings on the surface 0.29 eV (31%) too low and the 3 recombinations 0.28 eV (22%) too high. In rev-vdW-DF2, 29 differences between them of over 0.2 eV (0.87 on average) were 58% off, and 86% had the right sign. So rev-vdW-DF2 missed our pass mark (0.2 eV and 25%, with differences under 50% off and 85% right in sign). RPBE met it. Trends between faces are barely tested. No measured case had a halogen, a precursor or a large ligand, or was on Mo or a silicide.", "A random 162 steps were searched again on PET-MAD alone, about three times as hard and from another seed. In rev-vdW-DF2 its top was over 0.1 eV lower (about 14% of a typical barrier) in 24, and that much higher in 11. Only 10 of the lower ones were converged saddles that lead to the products, and those were at most 0.5 eV lower.", "As a test of the program alone, VASP made r²SCAN+rVV10 single points on the same structures for 1099 steps of smaller fragments without spin. Its barriers differed from our DFT code's by a mean 0.004 eV (0.6% of their mean size), and by at most 0.03."], "outcome": "On the lowest proposed path DFT found no saddle, and its start relaxed straight to the products. The top is no stationary point: DFT relaxed it with its reacting coordinates held where PET-MAD's path was highest, and with springs on any other bond within the adsorbate that was about to part.", "top_above_the_reactants_eV": {"r²SCAN+rVV10": 0.2, "optB88-vdW": 0.12, "RPBE": 0.18}, "top_above_the_free_molecule_eV": {"r²SCAN+rVV10": -1.34, "optB88-vdW": -1.18, "RPBE": -0.37, "signs": "agree"}, "reaction_energy_eV": {"rev-vdW-DF2": -0.77, "r²SCAN+rVV10": -0.78, "optB88-vdW": -0.82, "RPBE": -0.76, "range": "0.06 eV, 8% of their mean size (0.05 eV without RPBE)", "signs": "agree"}, "rates": {"about": "By transition-state theory, at kT/h over the highest in free energy of the top and the two sides, with no tunnelling, diffusion or count of equivalent paths. Where two fragments meet, a constant is per site, and is to be multiplied by both coverages. The adsorbate's atoms vibrate harmonically on a rigid slab, with imaginary modes and those under 50 cm⁻¹ raised to that, which understates the entropy of what is loosely bound.", "°C": [200, 300, 400], "forward": {"rev-vdW-DF2_zero_point_change_to_the_top_eV": -0.02, "rev-vdW-DF2_prefactor_over_the_top_at_300_°C_per_s": "6.4e+12", "log10_rate_constant_per_s": {"rev-vdW-DF2": [11.2, 11.6, 11.8], "r²SCAN+rVV10": [10.9, 11.2, 11.5], "optB88-vdW": [11.7, 11.9, 12.1], "RPBE": [11.1, 11.4, 11.7], "range": [0.8, 0.7, 0.6], "range_without_RPBE": [0.8, 0.7, 0.6]}}, "backward": {"rev-vdW-DF2_zero_point_change_to_the_top_eV": -0.03, "rev-vdW-DF2_prefactor_over_the_top_at_300_°C_per_s": "1.0e+13", "log10_rate_constant_per_s": {"rev-vdW-DF2": [3.3, 5.1, 6.3], "r²SCAN+rVV10": [2.9, 4.7, 6.0], "optB88-vdW": [3.3, 5.0, 6.3], "RPBE": [3.3, 5.0, 6.3], "range": [0.4, 0.4, 0.3], "range_without_RPBE": [0.4, 0.4, 0.3]}}, "from_the_gas": {"about": "Of an ideal gas that is trapped at every collision, and then either leaves or takes this step, on 15 sites a nm².", "collisions_per_site_and_s_at_10_Pa": [6400.0, 5800.0, 5400.0], "log10_chance_per_collision": {"rev-vdW-DF2": [0.0, 0.0, 0.0], "r²SCAN+rVV10": [0.0, 0.0, 0.0], "optB88-vdW": [0.0, 0.0, 0.0], "RPBE": [-0.4, -0.8, -1.1], "range": [0.4, 0.8, 1.1], "range_without_RPBE": [0.0, 0.0, 0.0]}}}, "in_rev-vdW-DF2": {"apart": {"SiH3I*": "Si to 2 Mo; H to 1 Mo (×2)", "H*": "H to 2 Mo", "SiH2I*": "Si to 2 Mo; H to 1 Mo"}, "along_the_path": {"top": {"eV_against_the_top_on_the_structures_mesh": 0.0, "parting_Si1–H4_Å": 1.63, "bonded": "Si to 2 Mo; H to 1 Si; H to 1 Mo"}, "after": {"eV_against_the_top_on_the_structures_mesh": -0.19, "parting_Si1–H4_Å": 2.19, "bonded": "Si to 2 Mo; H to 1 Mo; H to 1 Mo and 1 Si"}}, "at_the_top": {"bonds_to_the_slab_Å": {"Si1–Mo(s)": [2.47, 2.67], "H3–Si(s)": [1.53], "H4–Mo(s)": [1.83]}, "own_bonds_Å": {"Si1–H2": 1.5, "Si1–H4": 1.63, "Si1–I5": 2.52}, "bader_charge_e": -0.84, "bader_charges_e": {"Si1": 1.4, "H2": -0.62, "H3": -0.55, "H4": -0.56, "I5": -0.5}, "work_function_eV": {"clean": 4.92, "with_it": 5.08}, "d_band_centre_of_the_bonded_atoms_when_clean_eV": -0.32, "largest_move_of_a_slab_atom_Å": 0.19, "wavenumbers_cm-1": "644i 19 33 73 220 258 355 383 569 625 708 1404 1516 1864 2105", "structure_Å": "Si1 0.00 0.00 1.30; H2 -0.85 0.83 2.21; H3 -0.57 -2.45 1.04; H4 1.10 1.16 1.00; I5 1.45 -1.28 2.91; Mo(s) 1.23 1.05 -0.83; Mo(s) -0.66 -0.97 -0.87; Si(s) -1.16 -3.46 0.04"}}, "doubts": ["Some of these results are doubtful; see the notes after them."], "notes_on_the_results": {"doubts": ["On PET-MAD the molecule broke as it landed in 9 of 40 tries, so it probably also has a faster way to split than this one."]}, "run_times": ["a search for a fragment's poses with the learned potential PET-MAD (59 atoms): 329 s on 16 vCPUs (AMD EPYC).", "a search for a step's saddles with the learned potential PET-MAD (59 atoms): 1,281 s on 16 vCPUs (AMD EPYC).", "rev-vdW-DF2 search for a saddle and its ends in our DFT code, with the learned potential PET-MAD choosing the steps (59 atoms): 959 s on 16 vCPUs (Intel Xeon).", "rev-vdW-DF2 relaxation of a slab in our DFT code (54 atoms): 20 s on 16 vCPUs (AMD EPYC).", "rev-vdW-DF2 single point on a slab in our DFT code, with a search for lower electronic states, 3 runs (54 to 59 atoms): 14 to 130 s each on 16 vCPUs (AMD EPYC, Intel Xeon).", "r²SCAN+rVV10 single point on a slab in our DFT code, with a search for lower electronic states, 2 runs (54 to 59 atoms): 105 to 115 s each on 16 vCPUs (Intel Xeon).", "optB88-vdW single point on a slab in our DFT code, with a search for lower electronic states, 2 runs (54 to 59 atoms): 19 to 57 s each on 16 vCPUs (AMD EPYC).", "RPBE single point on a slab in our DFT code, with a search for lower electronic states, 2 runs (54 to 59 atoms): 16 to 26 s each on 16 vCPUs (AMD EPYC).", "searches for saddles and their ends with a learned potential, and not DFT (59 atoms): 18 s on one shared H100.", "rev-vdW-DF2 force constants of an adsorbate by finite differences in our DFT code (59 atoms): 648 s on 16 vCPUs (Intel Xeon)."]}